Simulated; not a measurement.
{"formula": "ScCo6Ge4", "space_group": "P-6m2", "property": "surface energy and work function", "of": {"face": "(1 0 -1 0)", "terminations": ["Sc, with Co at 0.39 Å beneath it as cut", "2 Co, with Ge at 0.75 Å beneath it as cut"]}, "method": {"name": "r²SCAN on a slab", "program": "dft", "known_error": "In our r²SCAN tests on four faces of Fe and Ni, work functions were 0.25 to 1.0 eV too low, and Fe's mean surface energy matched measurement; other magnets' are untested."}, "notes": ["The slab was started in the crystal's magnetic order, and no other was tried at the face.", "The surface stress is rough: in our test on one face of a metal, it went from 0.8 to 1.9 N/m with the mesh and the thickness.", "The moments are sizes, for each element's outermost atoms, however deep those lie. Each is within a sphere whose radius is about 0.4 of its atom's shortest bond, so a change in that bond at the face changes the value by that alone.", "The cut breaks 16.3 Co–Co (2.75 Å), 16.3 Sc–Co (3.03 Å), 12.3 Co–Ge (2.30 to 2.38 Å) and 8.2 Sc–Ge (2.86 Å) bonds per nm², for the two new faces together.", "The slab's two sides differ, so its energy and stress are their means, and any pair of numbers is in the order of the terminations.", "The slab is bare and stoichiometric. A learned potential (PET-OMat) chose its cut and starting positions, from which r²SCAN relaxed it, with its middle held. A reconstruction may have been missed, and no other thickness was tried.", "The remaining notes are on the crystal's structure and ground state.", "r²SCAN puts the magnetic metals Cr, Fe and Co too low in energy beside many of their compounds, so one that has been made can seem unstable, most of all where that element is among its competing phases.", "r²SCAN can give a metal moments that are too large, or that the real one lacks, and can choose the wrong order."], "caution": "The crystal's structure or ground state is in some doubt; see the notes after the results.", "values": {"mean_surface_energy_J_per_m2": 1.84, "work_function_eV": [3.48, 4.08], "mean_tensile_surface_stress_averaged_over_directions_N_per_m": -2.4, "outer_atoms_move_out_from_slab_middle_A": [{"Sc": -0.5}, {"Co": -0.17}], "moment_within_spheres_of_topmost_atoms_μB": [{"Co": 1.33}, {"Co": 1.3}], "their_moment_within_spheres_in_the_crystal_μB": [{"Co": 0.53}, {"Co": 0.9}]}, "structure": {"cell": {"a": 6.706, "c": 3.645}, "sites": [["Sc", "1a", 0, 0, 0], ["Co", "3j", 0.5375, 0.4625, 0], ["Co", "3k", 0.206, 0.794, 0.5], ["Ge", "1c", "1/3", "2/3", 0], ["Ge", "3k", 0.8106, 0.1894, 0.5]], "relaxed_in": "r²SCAN", "starting_structure": "a calculated one, made by putting other elements into a structure from the Materials Project or the Crystallography Open Database and relaxing it with the learned potential PET-OMat", "slab": {"atoms": 22, "thickness_A": 11.6, "surface_cell": {"a": 3.65, "b": 6.71, "gamma": 90.0}}}, "ground_state": {"method": "r²SCAN", "program": "dft", "energy_above_hull_meV_per_atom": 49, "magnetic_order": "antiferromagnetic"}, "notes_on_the_results": {"notes": ["Another cut of this face gives 1.92 J/m², as the mean of its two sides.", "The remaining notes are on the crystal's structure and ground state.", "In its magnetic order, a distortion shifts atoms by up to 0.03 Å, which is averaged out in the structure that is given."]}, "run_times": {"this_property": ["The learned potential PET-OMat, first guess at the structure, which DFT may not use (22 atoms): 10 s on 4 vCPUs (Intel Xeon).", "The learned potential PET-OMat, screening and relaxations of candidate slabs, 3 runs (at most 96 atoms): from 39 s (1 face) to 2.9 min (6 faces) on 16 vCPUs, summing to 4.9 min.", "r²SCAN relaxation in a fixed cell, 5 runs (spin-polarised, cell with vacuum): from 2.9 min (44 atoms, 30 k-points, 6 steps) to 73 min (88 atoms, 15 k-points, 12 steps) on 16 vCPUs, summing to 1.8 h.", "r²SCAN single point, 9 runs (spin-polarised): from 74 s (22 atoms, 135 k-points, cell with vacuum) to 43 min (88 atoms, 40 k-points, cell with vacuum) on 16 vCPUs, summing to 90 min.", "Together these used 53 vCPU-hours.", "These runs were for 5 cuts of its faces together."]}}